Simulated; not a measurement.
{"material": "Hf0.5Zr0.5O2 with Co on 9.38% of the cation sites and compensating vacancies on 4.69% of the O sites, stress-free", "series": ["Hf0.5Zr0.5O2 with 3 X on cation sites and 3 anion vacancies, in a cell of 32 formula units, stress-free: the element X changes", "Hf0.5Zr0.5O2 with n Co on cation sites and n anion vacancies, in a cell of 32 formula units, stress-free: the number n changes", "Fluorite oxides with 3 Co on cation sites and 3 anion vacancies, in a cell of 32 formula units, stress-free: the host changes"], "method": "Plane-wave PAW DFT in our DFT code, with static nuclei, in a neutral periodic cell of 32 formula units, Zr15Hf14Co3O61. Structures were searched with the learned potential PET-MAD, which also proposed the steps, and relaxed on r²SCAN+rVV10's forces at the k-point (¼, ¼, ¼). Values in r²SCAN, PBEsol and LDA are each relaxed again in that functional, on its own lattice, and HSE06's are single points on the r²SCAN+rVV10 structures. Energies, gaps and charges are taken on four k-points that include Γ, after a search for lower electronic states, which also tries spin in the main method, and in the others if the gap is narrow. A gap is between the last filled and the first empty level there, a defect's included. The smooth cutoff is centred at 570 eV, or 510 eV in HSE06. The cell's edges are free and its angles held. The polar phase's long axis is a, its polar and spacer layers alternate along b, and its polar axis is c. Space groups are those of the pure oxides. The starting state was tested for a plateau by relaxing its atoms further, towards 0.001 eV/Å, and then its cell if they moved, and any fall of over 0.5 meV per formula unit was kept. The reversed states and any minimum on a route weren't tested so. The cations are in one fixed quasi-random arrangement. The moments of Co start high and parallel, and there is no Hubbard U. The search for lower states seldom changes that order, though opposed moments can lie lower, and by unlike amounts in different structures. Coordinations are Hoppe's effective ones, with their weighted bond lengths. The dopants' and vacancies' sites aren't searched again in the reversed state, so it can differ in energy. Uniform reversal is a climbing elastic band on which the rows of anions along c are held in step, as is the ions' net shift along a and b. The atoms are otherwise free. A barrier is its top over the starting state. That top wasn't tested for a second unstable direction, so a lower way may lie beside it. The polarisation is half the charge that a reversal moves along c, by Berry phases. Those phases, and the images' and the reversed state's energies, are at (¼, ¼, ¼). The steepest slope is the field along c at which the band's own path would run downhill throughout. Nothing is relaxed in a field, so it only estimates the intrinsic coercive field. Real films switch by nuclei and moving walls, at lower fields.", "known_errors": ["The checks against measurements give mean differences, for r²SCAN+rVV10 unless another method is named. Our marks were set beforehand. A value's is in brackets, and changes between compositions or stresses have to be within 50% of their size, with 80% going the right way.", "The polarisation by the tetragonal route, against spontaneous ones inferred from Y-doped HfO2 films: 12% off on 3 values (mark 20%). This met our marks.", "That polarisation, against √3 times the remanent one of (111) HfO2 films with Ce, Y or Zr: 2.1 times as large on 5 values (mark 20%); the changes are 46% off; 2 of 2 go the right way. This missed our marks. A remanent value counts only the part of a film that is polar and switches.", "The steepest slope of a uniform reversal's energy against its polarisation, on the route where it's least, against the coercive fields along c of (111) HfO2 films with Ce, Y or Zr: 7.7 times as large on 5 values (mark 50%). This missed our marks. Films switch by nuclei and moving walls.", "Barriers have no measured values. Other dopants weren't checked, nor the effects of vacancies or strain.", "VASP's r²SCAN+rVV10 differs by 4% on 22 barriers (of 74 meV per formula unit on average).", "In undoped crystals, on 24 barriers (of 106 meV per formula unit on average), the differences from the RPA are 5% for r²SCAN+rVV10, 7% for r²SCAN, 5% for PBEsol, 9% for LDA and 12% for HSE06.", "The free path is searched twice, the second time harder, and the lower sound one is kept. ", "Our DFT code warns that the Berry phases' mesh is coarse, but 2×2×4 k-points changed 15 polarisations by 0.3% at most.", "Another quasi-random arrangement of the dopants changed 48 uniform barriers by 11% on average, and 37 meV per formula unit at most."], "starting_state": {"r²SCAN+rVV10": {"a_b_c_A": [5.203, 5.042, 5.065], "volume_per_cation_site_A3": 33.22, "by_element": {"Co": {"coordination": 5.2, "bond_A": 2.097, "bader_charge_e": 1.37}, "Hf": {"coordination": 6.4, "bond_A": 2.115, "bader_charge_e": 2.71}, "Zr": {"coordination": 6.6, "bond_A": 2.138, "bader_charge_e": 2.69}, "O": {"coordination": 3.4, "bond_A": 2.125, "bader_charge_e": -1.35}}, "mean_anion_shifts_from_fluorite_A": {"tetragonal_along_a": 0.303, "polar_along_c": 0.229, "antipolar_along_c": 0.232}, "moment_muB": 9.0}, "gap_eV": {"r²SCAN+rVV10": 1.39, "HSE06": 3.77}}, "uniform_reversal": {"by the tetragonal structure": {"motion": "The threefold oxygens go back through their fluorite sites, and the same layers end polar.", "no_band_to_a_reversed_state": "In r²SCAN+rVV10 the reversed state distorted past our own limits for counting it as that phase, or changed its variant. It ended 0.22 Å rms from the pure polar phase, with 3 atoms over 0.7 Å from its sites, and 31% of the way to the tetragonal phase.", "barrier_to_the_tetragonal_phase_meV_per_formula_unit": {"r²SCAN+rVV10": 8.4, "HSE06": 7.1}, "r²SCAN+rVV10": {"tetragonal_minimum": "yes", "anions'_mean_travel_against_the_cations_A": 0.253, "effective_charge_of_an_anion_over_that_travel_e": -1.98, "images": {"charge_switched_uC_per_cm2": [0.0, 6.2, 13.6, 22.2, 31.9, 40.7, 45.9], "energy_meV_per_formula_unit": [0.0, 4.8, 8.4, 4.0, -10.9, -26.7, -33.3], "largest_force_left_eV_per_A": 0.07}}, "top": {"r²SCAN+rVV10": {"a_b_c_A": [5.169, 5.058, 5.069], "volume_per_cation_site_A3": 33.13, "by_element": {"Co": {"coordination": 5.0, "bond_A": 2.093, "bader_charge_e": 1.37}, "Hf": {"coordination": 6.5, "bond_A": 2.124, "bader_charge_e": 2.72}, "Zr": {"coordination": 6.5, "bond_A": 2.134, "bader_charge_e": 2.69}, "O": {"coordination": 3.4, "bond_A": 2.128, "bader_charge_e": -1.35}}, "mean_anion_shifts_from_fluorite_A": {"tetragonal_along_a": 0.263, "polar_along_c": 0.15, "antipolar_along_c": 0.138}, "moment_muB": 9.0}, "gap_eV": {"r²SCAN+rVV10": 1.44, "HSE06": 3.95}}}, "with the layers changing roles": {"motion": "The spacer layers turn polar as the polar ones turn into spacers. Halfway is the Pbcn structure, or the tetragonal one where the antipolar shift vanishes.", "no_band_to_a_reversed_state": "In r²SCAN+rVV10 the reversed state relaxed to a structure nearer to the tetragonal phase. It ended 0.23 Å rms from the pure tetragonal phase, with 0 atoms over 0.7 Å from its sites, and 13% of the way to the antipolar phase."}, "across the cation planes": {"motion": "The threefold oxygens go on through a plane of cations, by the Pbcm structure. That moves charge the opposite way to the other two routes.", "no_band_to_a_reversed_state": "In r²SCAN+rVV10 the reversed state relaxed to a structure nearer to the tetragonal phase. It ended 0.37 Å rms from the pure tetragonal phase, with 5 atoms over 0.7 Å from its sites, and 29% of the way to the polar phase."}}, "run_times": ["tighter r²SCAN+rVV10 relaxations of the phases in our DFT code, 12 runs (93 atoms): 169 to 605 s each on 8 vCPUs (AMD EPYC, Intel Xeon).", "one route's r²SCAN+rVV10 relaxations and elastic bands in our DFT code, with starts and steps from PET-MAD, 3 runs (93 atoms): 1,315 to 2,957 s each on 8 vCPUs (AMD EPYC).", "r²SCAN+rVV10 single points in our DFT code, with a search for lower electronic states and Bader charges (93 atoms): 1,043 s on 16 vCPUs (AMD EPYC).", "the phases, bands and saddle relaxed again in r²SCAN, in our DFT code, with steps from PET-MAD (93 atoms): 1,575 s on 8 vCPUs (AMD EPYC).", "tighter r²SCAN relaxations of the phases in our DFT code (93 atoms): 1,675 s on 8 vCPUs (Intel Xeon).", "r²SCAN single points in our DFT code, with a search for lower electronic states (93 atoms): 854 s on 16 vCPUs (AMD EPYC).", "the phases, bands and saddle relaxed again in PBEsol, in our DFT code, with steps from PET-MAD (93 atoms): 665 s on 8 vCPUs (AMD EPYC).", "tighter PBEsol relaxations of the phases in our DFT code (93 atoms): 778 s on 8 vCPUs (Intel Xeon).", "PBEsol single points in our DFT code, with a search for lower electronic states (93 atoms): 569 s on 16 vCPUs (AMD EPYC).", "the phases, bands and saddle relaxed again in LDA, in our DFT code, with steps from PET-MAD (93 atoms): 859 s on 8 vCPUs (AMD EPYC).", "tighter LDA relaxations of the phases in our DFT code (93 atoms): 388 s on 8 vCPUs (AMD EPYC).", "LDA single points in our DFT code, with a search for lower electronic states (93 atoms): 738 s on 16 vCPUs (AMD EPYC).", "HSE06 single points in our DFT code, with a search for lower electronic states (93 atoms): 183 s on one H200.", "r²SCAN+rVV10 single points in our DFT code, with a search for lower electronic states and Berry phases (93 atoms): 1,068 s on 16 vCPUs (AMD EPYC).", "r²SCAN+rVV10 single points in our DFT code, with a search for lower electronic states, 2 runs (93 atoms): 651 to 755 s each on 16 vCPUs (AMD EPYC)."]}